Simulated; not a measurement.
{"formula": "FeO(O2)(SO4)", "space_group": "P-1", "property": "orbital make-up of the electronic states", "method": {"name": "r²SCAN+rVV10, with Löwdin's projections of the states", "program": "our DFT code", "known_error": "In our tests on 61 crystals, our DFT code and VASP agreed within 0.05 eV on a centre and 1 point on a share nine times in ten, but another choice of orbitals often changes a share by 10 to 60% of itself, and typically moves a centre by 0.1 eV, or by 0.3 for an early metal's d and 0.7 for a metal's p."}, "notes": ["Our DFT code projects the states on free atoms' orbitals, made orthogonal by Löwdin's method, and our own script averages over energy, so counts and shares are approximate.", "A shell's centre is the mean energy of the middle 80% of its filled states, over all its element's atoms, and its marks are the means around their 10% and 90% points. Its count includes its share of the bonds, so a formally empty shell has one too.", "What a shell has below the lowest energy that is counted, as in the 2s bands of N, O and F, is left out, so its count can be short.", "Energies are from the Fermi level, and states are counted down to −12 eV. A shell may have gaps between its marks, so its centre is a mean and needn't be a level. Weight in a distant band can pull a mark far out, and the centre too.", "Densities of states are of both spins, and are converged to about 5%, except beside narrow peaks and in dips. Those at the Fermi level are averaged over about 0.1 eV, so beside a steep edge they take in its tail.", "The rest of the states lies in shells that aren't named, such as most elements' outer s, or in no orbital, as between the atoms. Most metals' empty p shells aren't projected on, so their neighbours' counts and shares take in part of that weight.", "The remaining notes are on the crystal's structure and ground state.", "r²SCAN+rVV10 can give a metal moments that are too large, or that the real one lacks, and can choose the wrong order."], "caution": "The crystal's structure or ground state is in some doubt; see the notes after the results.", "values": {"filled_shells": {"Fe 3d": {"electrons_per_atom": 5.8, "centre_eV": -4.53, "lower_mark_eV": -7.1, "upper_mark_eV": -1.6}, "S 3p": {"electrons_per_atom": 1.2, "centre_eV": -7.12, "lower_mark_eV": -8.6, "upper_mark_eV": -3.6}, "O 2p": {"electrons_per_atom": 4.5, "centre_eV": -4.17, "lower_mark_eV": -7.9, "upper_mark_eV": -1.1}}, "states_at_the_fermi_level_per_eV_per_atom": 0.28, "mean_states_per_eV_per_atom_in_ranges_from_the_fermi_level": {"−1.5 to 0 eV": 0.41, "−0.3 to 0 eV": 0.4, "0 to 0.3 eV": 0.14, "0 to 1.5 eV": 0.18}, "shares_at_the_fermi_level_percent": {"O 2p": 89, "Fe 3d": 10, "the rest": 1}, "states_at_the_fermi_level_per_eV_per_atom_of_its_element": {"Fe 3d": 0.26, "S 3p": 0.001, "O 2p": 0.32}}, "structure": {"cell": {"a": 4.385, "b": 5.831, "c": 9.272, "alpha": 97.42, "beta": 91.23, "gamma": 90.45}, "sites": [["Fe", "1a", 0, 0, 0], ["Fe", "1c", 0, 0.5, 0], ["S", "2i", 0.4383, 0.2096, 0.8008], ["O", "2i", 0.0238, 0.2387, 0.4481], ["O", "2i", 0.1579, 0.2651, 0.0814], ["O", "2i", 0.2319, 0.3331, 0.399], ["O", "2i", 0.2501, 0.0052, 0.8322], ["O", "2i", 0.2507, 0.4244, 0.8284], ["O", "2i", 0.3052, 0.7642, 0.0849], ["O", "2i", 0.4513, 0.8248, 0.3432]], "relaxed_in": "r²SCAN+rVV10", "starting_structure": "a calculated one from the Alexandria database"}, "ground_state": {"method": "r²SCAN+rVV10", "program": "our DFT code", "energy_above_hull_meV_per_atom": 101, "magnetic_order": "ferrimagnetic"}, "notes_on_the_results": {"notes": ["Within 1.5 eV of the Fermi level the density of states, per eV and atom and averaged over about 0.1 eV, is highest (0.89) at −1.40 eV. It stays above half of that from −2.43 to −1.23 eV, which reaches beyond those 1.5 eV. Within 1.5 eV of the Fermi level it is lowest (0.032) at −0.70 eV.", "The remaining notes are on the crystal's structure and ground state.", "The crystal's relaxation began in space group P2_1/m with 18 atoms in the primitive cell, and didn't keep that symmetry.", "The crystal's O₂ or O₃ groups have unpaired electrons, which r²SCAN+rVV10 spreads into a band. The superoxides of K, Rb and Cs are really insulators (Kováčik et al., 2012, arXiv:1206.1423), and this crystal may well be one too."]}, "run_times": {"this_property": ["Our DFT code, r²SCAN+rVV10 single point with density of states (18 atoms, 192 k-points, 1,260-point k-mesh for the density of states, spin-polarised): 2.4 min on 16 vCPUs (AMD EPYC)."]}}